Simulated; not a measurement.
{"material": "amorphous Al₂Mg₂O₅ on 4H-SiC", "family": "amorphous insulators on GaN and silicon carbide", "design": {"channel": "4H-SiC", "host": "Al", "guest": "Mg", "share": 0.5, "nitrogen": 0}, "what": "one periodic stack of amorphous Al₂Mg₂O₅ and 4H-SiC(0001), with two interfaces", "formula": "Al26Mg26C120H24O77Si120", "method": "Quenched from the melt with the learned potential PET-MAD, and partly relaxed in r²SCAN with the channel's inner planes held. The barriers use this stack's line-up, HSE06 edges for the channel, and dielectric-dependent PBE0 edges for the vibrating glass. The channel is two mirrored halves, whose backs are capped with hydrogen and face each other across a gap.", "check_against_measurements": {"summary": "Barriers for holes were compared with 18 photoemission values from three groups, mostly of simple oxides on GaN. A change of insulator within one group's values was 0.63 eV off, against 1.03 eV for predicting no change, but among the metal oxides alone it was hardly better than predicting no change. Barriers for electrons failed the same check (1.6 eV off, no better than no change), and oxynitrides, the interface's own dipole and the other properties are unchecked.", "properties": {"barrier for holes": {"bar": "missed, with an error in a change of 0.63 eV, where 0.5 was allowed and predicting no change gives 1.03", "least_change_taken_as_resolved": "0.65 eV"}}, "failed": {"barrier for electrons": "an error in a change of 1.63 eV, against a bar of 0.50 and 1.60 for predicting no change"}}, "known_limit": "Against 12 measured cases on GaN and SiC, ten of this method's conduction edges were within about 0.8 eV, as often high as low. MgO's was about 3 eV too low, and that of an oxide of Al and Ti 1.5 eV too high. So a change in the barrier for electrons between insulators was no better than predicting none.", "caveats": ["By our own rule, a cell is partly crystallised if its cations' strongest Bragg peak is over half a perfect crystal's. Glassy ones have 0.15 to 0.4 of it, and some lie between.", "The hybrid's gaps of these glasses can miss those of real films by about 2 eV either way. Silica's is 9.9 eV against a measured 8.9 (Afanas'ev and Stesmans, 2000), and MgO's barriers on GaN are 2.3 eV for holes and 0.1 for electrons, against a measured 1.2 and 2.8 (Supardan and colleagues, 2019)."], "against_photoemission": "This very pair wasn't compared. In the check's Al₂O₃ on 4H-SiC, the insulator's conduction edge over the channel's valence edge is 0.82 eV below one group's measured value, and the barrier for holes is 0.71 eV above one group's measured value. In the check's Al₂Hf₂O₇ on 4H-SiC, the insulator's conduction edge over the channel's valence edge is 0.24 eV below one group's measured value, and the barrier for holes is 1.01 eV above one group's measured value. This design may miss by another amount.", "quench_ps": 13.8, "partly_crystallised": false, "strongest_bragg_peak_of_the_cations": 0.378, "barriers_ev": {"electrons": -0.005, "holes": 3.457}, "r2scan_gap_at_one_k_point_ev": 2.566, "largest_force_left_ev_angstrom": 0.11, "structure_from_learned_potential": {"lattice_angstrom": [[9.228, 5.328, 0.0], [-9.228, 5.328, 0.0], [0.0, 0.0, 44.832]], "sites_fractional": [["Si", 0.9985, 0.5, 0.6125], ["Si", 0.1669, 0.8349, 0.6122], ["Si", 0.0013, 0.0027, 0.611], ["Si", 0.1692, 0.3349, 0.6105], ["Si", 0.3333, 0.6711, 0.6118], ["Si", 0.3337, 0.1703, 0.6114], ["Si", 0.502, 0.5024, 0.6107], ["Si", 0.6659, 0.8354, 0.612], ["Si", 0.4987, 0.0027, 0.6109], ["Si", 0.6656, 0.3333, 0.6107], ["Si", 0.8315, 0.6657, 0.6112], ["Si", 0.8352, 0.1675, 0.6106], ["C", 0.1652, 0.6676, 0.598], ["C", 0.3318, 0.0024, 0.5976], ["C", 0.1683, 0.1687, 0.5967], ["C", 0.3349, 0.5035, 0.5979], ["C", 0.4992, 0.8358, 0.5973], ["C", 0.4998, 0.3346, 0.597], ["C", 0.6668, 0.6688, 0.5973], ["C", 0.8336, 0.0004, 0.5972], ["C", 0.6677, 0.1678, 0.5974], ["C", 0.8329, 0.4994, 0.5973], ["C", 0.9998, 0.8339, 0.5983], ["C", 0.0018, 0.3353, 0.5976], ["Si", 0.1662, 0.6668, 0.5555], ["Si", 0.3327, 0.0002, 0.5552], ["Si", 0.1671, 0.167, 0.5548], ["Si", 0.3337, 0.5008, 0.5552], ["Si", 0.4997, 0.8337, 0.5552], ["Si", 0.4998, 0.3335, 0.5549], ["Si", 0.6666, 0.6671, 0.5552], ["Si", 0.8332, 0.9998, 0.5551], ["Si", 0.6669, 0.1668, 0.555], ["Si", 0.8334, 0.4998, 0.5552], ["Si", 1.0, 0.8333, 0.5555], ["Si", 0.0003, 0.3338, 0.5552], ["C", 0.1667, 0.5, 0.5412], ["C", 0.3333, 0.8333, 0.5412], ["C", 0.1667, 1.0, 0.5412], ["C", 0.3333, 0.3333, 0.5412], ["C", 0.5, 0.6667, 0.5412], ["C", 0.5, 0.1667, 0.5412], ["C", 0.6667, 0.5, 0.5412], ["C", 0.8333, 0.8333, 0.5412], ["C", 0.6667, 1.0, 0.5412], ["C", 0.8333, 0.3333, 0.5412], ["C", 0.0, 0.6667, 0.5412], ["C", 0.0, 0.1667, 0.5412], ["Si", 0.1667, 0.5, 0.4989], ["Si", 0.3333, 0.8333, 0.4989], ["Si", 0.1667, 1.0, 0.4989], ["Si", 0.3333, 0.3333, 0.4989], ["Si", 0.5, 0.6667, 0.4989], ["Si", 0.5, 0.1667, 0.4989], ["Si", 0.6667, 0.5, 0.4989], ["Si", 0.8333, 0.8333, 0.4989], ["Si", 0.6667, 1.0, 0.4989], ["Si", 0.8333, 0.3333, 0.4989], ["Si", 0.0, 0.6667, 0.4989], ["Si", 0.0, 0.1667, 0.4989], ["C", 0.1667, 0.6667, 0.4849], ["C", 0.3333, 0.0, 0.4849], ["C", 0.1667, 0.1667, 0.4849], ["C", 0.3333, 0.5, 0.4849], ["C", 0.5, 0.8333, 0.4849], ["C", 0.5, 0.3333, 0.4849], ["C", 0.6667, 0.6667, 0.4849], ["C", 0.8333, 0.0, 0.4849], ["C", 0.6667, 0.1667, 0.4849], ["C", 0.8333, 0.5, 0.4849], ["C", 0.0, 0.8333, 0.4849], ["C", 0.0, 0.3333, 0.4849], ["Si", 0.1667, 0.6667, 0.4428], ["Si", 0.3333, 0.0, 0.4428], ["Si", 0.1667, 0.1667, 0.4428], ["Si", 0.3333, 0.5, 0.4428], ["Si", 0.5, 0.8333, 0.4428], ["Si", 0.5, 0.3333, 0.4428], ["Si", 0.6667, 0.6667, 0.4428], ["Si", 0.8333, 0.0, 0.4428], ["Si", 0.6667, 0.1667, 0.4428], ["Si", 0.8333, 0.5, 0.4428], ["Si", 0.0, 0.8333, 0.4428], ["Si", 0.0, 0.3333, 0.4428], ["C", 1.0, 0.5, 0.4289], ["C", 0.1667, 0.8333, 0.4289], ["C", 0.0, 0.0, 0.4289], ["C", 0.1667, 0.3333, 0.4289], ["C", 0.3333, 0.6667, 0.4289], ["C", 0.3333, 0.1667, 0.4289], ["C", 0.5, 0.5, 0.4289], ["C", 0.6667, 0.8333, 0.4289], ["C", 0.5, 1.0, 0.4289], ["C", 0.6667, 0.3333, 0.4289], ["C", 0.8333, 0.6667, 0.4289], ["C", 0.8333, 0.1667, 0.4289], ["Si", 1.0, 0.5, 0.3866], ["Si", 0.1667, 0.8333, 0.3866], ["Si", 0.0, 0.0, 0.3866], ["Si", 0.1667, 0.3333, 0.3866], ["Si", 0.3333, 0.6667, 0.3866], ["Si", 0.3333, 0.1667, 0.3866], ["Si", 0.5, 0.5, 0.3866], ["Si", 0.6667, 0.8333, 0.3866], ["Si", 0.5, 1.0, 0.3866], ["Si", 0.6667, 0.3333, 0.3866], ["Si", 0.8333, 0.6667, 0.3866], ["Si", 0.8333, 0.1667, 0.3866], ["C", 0.1667, 0.6667, 0.3725], ["C", 0.3333, 0.0, 0.3725], ["C", 0.1667, 0.1667, 0.3725], ["C", 0.3333, 0.5, 0.3725], ["C", 0.5, 0.8333, 0.3725], ["C", 0.5, 0.3333, 0.3725], ["C", 0.6667, 0.6667, 0.3725], ["C", 0.8333, 0.0, 0.3725], ["C", 0.6667, 0.1667, 0.3725], ["C", 0.8333, 0.5, 0.3725], ["C", 0.0, 0.8333, 0.3725], ["C", 0.0, 0.3333, 0.3725], ["H", 0.1667, 0.6667, 0.3487], ["H", 0.3333, 0.0, 0.3487], ["H", 0.1667, 0.1667, 0.3487], ["H", 0.3333, 0.5, 0.3487], ["H", 0.5, 0.8333, 0.3487], ["H", 0.5, 0.3333, 0.3487], ["H", 0.6667, 0.6667, 0.3487], ["H", 0.8333, 0.0, 0.3487], ["H", 0.6667, 0.1667, 0.3487], ["H", 0.8333, 0.5, 0.3487], ["H", 0.0, 0.8333, 0.3487], ["H", 0.0, 0.3333, 0.3487], ["Si", 0.9987, 0.5026, 0.0015], ["Si", 0.1685, 0.8354, 0.0005], ["Si", 0.9979, 0.9947, 0.997], ["Si", 0.1629, 0.3363, 0.9988], ["Si", 0.3309, 0.6691, 0.001], ["Si", 0.3316, 0.1675, 0.9988], ["Si", 0.4941, 0.4997, 0.0006], ["Si", 0.6627, 0.8338, 0.9991], ["Si", 0.4974, 0.001, 0.9989], ["Si", 0.6647, 0.3336, 0.0006], ["Si", 0.8295, 0.6683, 0.0005], ["Si", 0.8328, 0.1682, 0.9993], ["C", 0.1656, 0.6684, 0.0147], ["C", 0.3328, 0.0025, 0.0137], ["C", 0.1633, 0.1672, 0.0117], ["C", 0.3295, 0.5009, 0.0141], ["C", 0.4975, 0.8354, 0.0138], ["C", 0.4973, 0.3342, 0.0138], ["C", 0.6622, 0.6667, 0.014], ["C", 0.833, 0.9996, 0.0124], ["C", 0.6643, 0.1659, 0.0137], ["C", 0.8311, 0.5011, 0.0143], ["C", 0.9998, 0.8327, 0.0137], ["C", 0.9984, 0.3349, 0.014], ["Si", 0.1666, 0.6672, 0.0567], ["Si", 0.3335, 0.0007, 0.056], ["Si", 0.1656, 0.1665, 0.0551], ["Si", 0.3325, 0.5, 0.0563], ["Si", 0.4999, 0.8341, 0.056], ["Si", 0.4994, 0.3333, 0.0561], ["Si", 0.6659, 0.6668, 0.0561], ["Si", 0.8336, 0.9998, 0.0552], ["Si", 0.666, 0.1661, 0.0559], ["Si", 0.8329, 0.5002, 0.0564], ["Si", 0.0001, 0.8336, 0.0559], ["Si", 0.9998, 0.3333, 0.0561], ["C", 0.1667, 0.5, 0.0701], ["C", 0.3333, 0.8333, 0.0701], ["C", 0.1667, 1.0, 0.0701], ["C", 0.3333, 0.3333, 0.0701], ["C", 0.5, 0.6667, 0.0701], ["C", 0.5, 0.1667, 0.0701], ["C", 0.6667, 0.5, 0.0701], ["C", 0.8333, 0.8333, 0.0701], ["C", 0.6667, 1.0, 0.0701], ["C", 0.8333, 0.3333, 0.0701], ["C", 0.0, 0.6667, 0.0701], ["C", 0.0, 0.1667, 0.0701], ["Si", 0.1667, 0.5, 0.1123], ["Si", 0.3333, 0.8333, 0.1123], ["Si", 0.1667, 1.0, 0.1123], ["Si", 0.3333, 0.3333, 0.1123], ["Si", 0.5, 0.6667, 0.1123], ["Si", 0.5, 0.1667, 0.1123], ["Si", 0.6667, 0.5, 0.1123], ["Si", 0.8333, 0.8333, 0.1123], ["Si", 0.6667, 1.0, 0.1123], ["Si", 0.8333, 0.3333, 0.1123], ["Si", 0.0, 0.6667, 0.1123], ["Si", 0.0, 0.1667, 0.1123], ["C", 0.1667, 0.6667, 0.1264], ["C", 0.3333, 0.0, 0.1264], ["C", 0.1667, 0.1667, 0.1264], ["C", 0.3333, 0.5, 0.1264], ["C", 0.5, 0.8333, 0.1264], ["C", 0.5, 0.3333, 0.1264], ["C", 0.6667, 0.6667, 0.1264], ["C", 0.8333, 0.0, 0.1264], ["C", 0.6667, 0.1667, 0.1264], ["C", 0.8333, 0.5, 0.1264], ["C", 0.0, 0.8333, 0.1264], ["C", 0.0, 0.3333, 0.1264], ["Si", 0.1667, 0.6667, 0.1685], ["Si", 0.3333, 0.0, 0.1685], ["Si", 0.1667, 0.1667, 0.1685], ["Si", 0.3333, 0.5, 0.1685], ["Si", 0.5, 0.8333, 0.1685], ["Si", 0.5, 0.3333, 0.1685], ["Si", 0.6667, 0.6667, 0.1685], ["Si", 0.8333, 0.0, 0.1685], ["Si", 0.6667, 0.1667, 0.1685], ["Si", 0.8333, 0.5, 0.1685], ["Si", 0.0, 0.8333, 0.1685], ["Si", 0.0, 0.3333, 0.1685], ["C", 1.0, 0.5, 0.1824], ["C", 0.1667, 0.8333, 0.1824], ["C", 0.0, 0.0, 0.1824], ["C", 0.1667, 0.3333, 0.1824], ["C", 0.3333, 0.6667, 0.1824], ["C", 0.3333, 0.1667, 0.1824], ["C", 0.5, 0.5, 0.1824], ["C", 0.6667, 0.8333, 0.1824], ["C", 0.5, 1.0, 0.1824], ["C", 0.6667, 0.3333, 0.1824], ["C", 0.8333, 0.6667, 0.1824], ["C", 0.8333, 0.1667, 0.1824], ["Si", 1.0, 0.5, 0.2246], ["Si", 0.1667, 0.8333, 0.2246], ["Si", 0.0, 0.0, 0.2246], ["Si", 0.1667, 0.3333, 0.2246], ["Si", 0.3333, 0.6667, 0.2246], ["Si", 0.3333, 0.1667, 0.2246], ["Si", 0.5, 0.5, 0.2246], ["Si", 0.6667, 0.8333, 0.2246], ["Si", 0.5, 1.0, 0.2246], ["Si", 0.6667, 0.3333, 0.2246], ["Si", 0.8333, 0.6667, 0.2246], ["Si", 0.8333, 0.1667, 0.2246], ["C", 0.1667, 0.6667, 0.2387], ["C", 0.3333, 0.0, 0.2387], ["C", 0.1667, 0.1667, 0.2387], ["C", 0.3333, 0.5, 0.2387], ["C", 0.5, 0.8333, 0.2387], ["C", 0.5, 0.3333, 0.2387], ["C", 0.6667, 0.6667, 0.2387], ["C", 0.8333, 0.0, 0.2387], ["C", 0.6667, 0.1667, 0.2387], ["C", 0.8333, 0.5, 0.2387], ["C", 0.0, 0.8333, 0.2387], ["C", 0.0, 0.3333, 0.2387], ["H", 0.1667, 0.6667, 0.2626], ["H", 0.3333, 0.0, 0.2626], ["H", 0.1667, 0.1667, 0.2626], ["H", 0.3333, 0.5, 0.2626], ["H", 0.5, 0.8333, 0.2626], ["H", 0.5, 0.3333, 0.2626], ["H", 0.6667, 0.6667, 0.2626], ["H", 0.8333, 0.0, 0.2626], ["H", 0.6667, 0.1667, 0.2626], ["H", 0.8333, 0.5, 0.2626], ["H", 0.0, 0.8333, 0.2626], ["H", 0.0, 0.3333, 0.2626], ["O", 0.7614, 0.9303, 0.8594], ["O", 0.0066, 0.3116, 0.6937], ["Al", 0.5009, 0.1689, 0.6752], ["O", 0.0612, 0.767, 0.7619], ["Al", 0.2394, 0.6675, 0.8861], ["Al", 0.1407, 0.1837, 0.9001], ["O", 0.3341, 0.8416, 0.9035], ["O", 0.676, 0.6684, 0.6985], ["O", 0.553, 0.0076, 0.839], ["O", 0.9329, 0.1844, 0.7539], ["Al", 0.0327, 0.8958, 0.7422], ["Al", 0.4529, 0.7898, 0.7701], ["O", 0.6437, 0.1591, 0.6957], ["Al", 0.3157, 0.5083, 0.9424], ["Mg", 0.3631, 0.2453, 0.774], ["O", 0.8204, 0.8207, 0.9097], ["Al", 0.4125, 0.0301, 0.8242], ["Mg", 0.1697, 0.0089, 0.8632], ["O", 0.8565, 0.232, 0.8429], ["Al", 0.8013, 0.9797, 0.8989], ["Mg", 0.2296, 0.5812, 0.8247], ["Mg", 0.1967, 0.6741, 0.7368], ["Mg", 0.8856, 0.4241, 0.8433], ["O", 0.0086, 0.7042, 0.9211], ["O", 0.4742, 0.4931, 0.9632], ["Mg", 0.5101, 0.3434, 0.8462], ["O", 0.0315, 0.5005, 0.7578], ["O", 0.6582, 0.8372, 0.648], ["O", 0.3451, 0.865, 0.7554], ["Al", 0.9358, 0.5821, 0.7727], ["Al", 0.3373, 0.3329, 0.674], ["O", 0.0004, 0.9714, 0.9612], ["O", 0.7567, 0.5281, 0.7641], ["Mg", 0.9825, 0.32, 0.9344], ["O", 0.6784, 0.6885, 0.8058], ["Mg", 0.0327, 0.227, 0.8344], ["O", 0.331, 0.6762, 0.6486], ["Al", 0.2521, 0.9345, 0.7759], ["Mg", 0.1667, 0.0036, 0.6763], ["Mg", 0.1661, 0.5035, 0.6742], ["O", 0.2962, 0.364, 0.9091], ["Al", 0.6842, 0.3503, 0.898], ["O", 0.3849, 0.1166, 0.8543], ["Al", 0.0495, 0.2183, 0.7211], ["O", 0.8182, 0.6671, 0.9642], ["O", 0.9955, 0.4958, 0.6491], ["O", 0.3618, 0.6388, 0.7469], ["O", 0.1654, 0.3603, 0.9619], ["O", 0.0044, 0.5173, 0.9644], ["O", 0.1866, 0.8341, 0.9634], ["O", 0.9648, 0.1475, 0.9083], ["O", 0.1856, 0.0439, 0.7585], ["O", 0.8621, 0.0237, 0.6953], ["O", 0.0156, 0.0218, 0.6472], ["Mg", 0.6681, 0.0028, 0.6728], ["Mg", 0.5213, 0.6645, 0.8326], ["Al", 0.1367, 0.6692, 0.9424], ["O", 0.5067, 0.4979, 0.648], ["Mg", 0.3223, 0.0088, 0.9363], ["O", 0.6652, 0.3367, 0.9641], ["Mg", 0.5023, 0.0204, 0.8838], ["O", 0.1922, 0.3431, 0.7467], ["Al", 0.8045, 0.0036, 0.7656], ["O", 1.0, 0.8494, 0.7033], ["O", 0.6491, 0.9962, 0.9092], ["O", 0.1733, 0.3289, 0.6477], ["O", 0.6554, 0.3314, 0.6477], ["O", 0.486, 0.8464, 0.6936], ["Al", 0.0628, 0.3613, 0.7699], ["O", 0.4942, 0.0114, 0.6474], ["O", 0.828, 0.3508, 0.9156], ["Mg", 0.8369, 0.5156, 0.9425], ["O", 0.3496, 0.0068, 0.6935], ["O", 0.1165, 0.3886, 0.807], ["O", 0.9813, 0.8237, 0.8478], ["O", 0.172, 0.8384, 0.6493], ["Al", 0.3281, 0.8354, 0.6746], ["Mg", 0.8296, 0.3314, 0.6804], ["Mg", 0.9884, 0.6634, 0.6767], ["O", 0.1741, 0.6817, 0.6946], ["Mg", 0.5078, 0.992, 0.7238], ["O", 0.4689, 0.6405, 0.9184], ["O", 0.1488, 0.0167, 0.9085], ["O", 0.3443, 0.4862, 0.6944], ["Mg", 0.8369, 0.8551, 0.8263], ["O", 0.3422, 0.1678, 0.9623], ["O", 0.7153, 0.4158, 0.8613], ["Al", 0.4121, 0.5243, 0.8875], ["O", 0.3383, 0.181, 0.649], ["O", 0.4836, 0.3837, 0.8061], ["O", 0.1124, 0.6303, 0.8563], ["Mg", 0.4981, 0.3348, 0.942], ["O", 0.6662, 0.4937, 0.9157], ["O", 0.9496, 0.5787, 0.8116], ["Al", 0.9901, 0.8628, 0.93], ["O", 0.4912, 0.456, 0.7513], ["Al", 0.613, 0.5282, 0.7849], ["Mg", 0.6588, 0.4893, 0.7245], ["Mg", 0.5092, 0.6832, 0.6761], ["O", 0.8373, 0.1829, 0.9635], ["O", 0.2281, 0.8713, 0.8158], ["O", 0.412, 0.7192, 0.806], ["Mg", 0.6729, 0.1609, 0.94], ["O", 0.4948, 0.9988, 0.9616], ["O", 0.3357, 0.6006, 0.8634], ["O", 0.3201, 0.6655, 0.9634], ["O", 0.5483, 0.5419, 0.8636], ["Al", 0.3609, 0.4883, 0.7337], ["O", 0.5282, 0.1884, 0.9106], ["O", 0.4138, 0.0984, 0.7889], ["Mg", 0.6573, 0.669, 0.9408], ["O", 0.8015, 0.4972, 0.6947], ["O", 0.8654, 0.8931, 0.7464], ["O", 0.5044, 0.3412, 0.6912], ["Al", 0.8261, 0.8458, 0.7049], ["O", 0.6208, 0.9352, 0.7578], ["O", 0.8437, 0.1665, 0.6475], ["O", 0.8322, 0.0189, 0.8052], ["O", 0.8219, 0.6483, 0.6475], ["O", 0.1408, 0.1745, 0.8603], ["O", 0.171, 0.5495, 0.9174], ["Al", 0.7347, 0.0507, 0.8358], ["Mg", 0.7542, 0.635, 0.8816], ["Al", 0.9968, 0.1614, 0.6677], ["O", 0.6452, 0.8212, 0.9631], ["Al", 0.0638, 0.7331, 0.8327], ["O", 0.159, 0.1816, 0.6944], ["Mg", 0.5014, 0.8364, 0.9367], ["Al", 0.6704, 0.4999, 0.6683]]}, "structure_after_r2scan": {"lattice_angstrom": [[9.228, 5.328, 0.0], [-9.228, 5.328, 0.0], [0.0, 0.0, 44.832]], "sites_fractional": [["Si", 0.0002, 0.4986, 0.6124], ["Si", 0.1683, 0.8334, 0.6122], ["Si", 0.0027, 0.0013, 0.6111], ["Si", 0.1703, 0.3332, 0.6106], ["Si", 0.335, 0.6696, 0.6117], ["Si", 0.335, 0.1686, 0.6112], ["Si", 0.5034, 0.5008, 0.6108], ["Si", 0.6674, 0.8338, 0.612], ["Si", 0.5001, 0.0011, 0.6109], ["Si", 0.6672, 0.3319, 0.6106], ["Si", 0.833, 0.6644, 0.6113], ["Si", 0.8369, 0.1662, 0.6108], ["C", 0.1667, 0.6664, 0.598], ["C", 0.3332, 0.001, 0.5976], ["C", 0.1694, 0.1673, 0.5967], ["C", 0.3362, 0.502, 0.598], ["C", 0.5008, 0.8347, 0.5973], ["C", 0.5012, 0.3334, 0.597], ["C", 0.6681, 0.6675, 0.5974], ["C", 0.8349, 0.9994, 0.5973], ["C", 0.6691, 0.1665, 0.5976], ["C", 0.8343, 0.4984, 0.5973], ["C", 0.001, 0.8327, 0.5984], ["C", 0.0029, 0.3339, 0.5976], ["Si", 0.1665, 0.6666, 0.5556], ["Si", 0.3329, 1.0, 0.5553], ["Si", 0.1672, 0.1667, 0.5549], ["Si", 0.3339, 0.5005, 0.5553], ["Si", 0.4999, 0.8335, 0.5553], ["Si", 0.5, 0.3332, 0.555], ["Si", 0.6668, 0.6669, 0.5553], ["Si", 0.8334, 0.9996, 0.5552], ["Si", 0.6672, 0.1665, 0.5552], ["Si", 0.8336, 0.4996, 0.5553], ["Si", 0.0001, 0.833, 0.5556], ["Si", 0.0005, 0.3335, 0.5553], ["C", 0.1667, 0.5, 0.5412], ["C", 0.3333, 0.8333, 0.5412], ["C", 0.1667, 1.0, 0.5412], ["C", 0.3333, 0.3333, 0.5412], ["C", 0.5, 0.6667, 0.5412], ["C", 0.5, 0.1667, 0.5412], ["C", 0.6667, 0.5, 0.5412], ["C", 0.8333, 0.8333, 0.5412], ["C", 0.6667, 1.0, 0.5412], ["C", 0.8333, 0.3333, 0.5412], ["C", 0.0, 0.6667, 0.5412], ["C", 0.0, 0.1667, 0.5412], ["Si", 0.1667, 0.5, 0.4989], ["Si", 0.3333, 0.8333, 0.4989], ["Si", 0.1667, 1.0, 0.4989], ["Si", 0.3333, 0.3333, 0.4989], ["Si", 0.5, 0.6667, 0.4989], ["Si", 0.5, 0.1667, 0.4989], ["Si", 0.6667, 0.5, 0.4989], ["Si", 0.8333, 0.8333, 0.4989], ["Si", 0.6667, 1.0, 0.4989], ["Si", 0.8333, 0.3333, 0.4989], ["Si", 0.0, 0.6667, 0.4989], ["Si", 0.0, 0.1667, 0.4989], ["C", 0.1667, 0.6667, 0.4849], ["C", 0.3333, 0.0, 0.4849], ["C", 0.1667, 0.1667, 0.4849], ["C", 0.3333, 0.5, 0.4849], ["C", 0.5, 0.8333, 0.4849], ["C", 0.5, 0.3333, 0.4849], ["C", 0.6667, 0.6667, 0.4849], ["C", 0.8333, 0.0, 0.4849], ["C", 0.6667, 0.1667, 0.4849], ["C", 0.8333, 0.5, 0.4849], ["C", 0.0, 0.8333, 0.4849], ["C", 0.0, 0.3333, 0.4849], ["Si", 0.1667, 0.6667, 0.4428], ["Si", 0.3333, 0.0, 0.4428], ["Si", 0.1667, 0.1667, 0.4428], ["Si", 0.3333, 0.5, 0.4428], ["Si", 0.5, 0.8333, 0.4428], ["Si", 0.5, 0.3333, 0.4428], ["Si", 0.6667, 0.6667, 0.4428], ["Si", 0.8333, 0.0, 0.4428], ["Si", 0.6667, 0.1667, 0.4428], ["Si", 0.8333, 0.5, 0.4428], ["Si", 0.0, 0.8333, 0.4428], ["Si", 0.0, 0.3333, 0.4428], ["C", 1.0, 0.5, 0.4289], ["C", 0.1667, 0.8333, 0.4289], ["C", 0.0, 0.0, 0.4289], ["C", 0.1667, 0.3333, 0.4289], ["C", 0.3333, 0.6667, 0.4289], ["C", 0.3333, 0.1667, 0.4289], ["C", 0.5, 0.5, 0.4289], ["C", 0.6667, 0.8333, 0.4289], ["C", 0.5, 1.0, 0.4289], ["C", 0.6667, 0.3333, 0.4289], ["C", 0.8333, 0.6667, 0.4289], ["C", 0.8333, 0.1667, 0.4289], ["Si", 1.0, 0.5, 0.3866], ["Si", 0.1667, 0.8333, 0.3866], ["Si", 0.0, 0.0, 0.3866], ["Si", 0.1667, 0.3333, 0.3866], ["Si", 0.3333, 0.6667, 0.3866], ["Si", 0.3333, 0.1667, 0.3866], ["Si", 0.5, 0.5, 0.3866], ["Si", 0.6667, 0.8333, 0.3866], ["Si", 0.5, 1.0, 0.3866], ["Si", 0.6667, 0.3333, 0.3866], ["Si", 0.8333, 0.6667, 0.3866], ["Si", 0.8333, 0.1667, 0.3866], ["C", 0.1667, 0.6667, 0.3725], ["C", 0.3333, 0.0, 0.3725], ["C", 0.1667, 0.1667, 0.3725], ["C", 0.3333, 0.5, 0.3725], ["C", 0.5, 0.8333, 0.3725], ["C", 0.5, 0.3333, 0.3725], ["C", 0.6667, 0.6667, 0.3725], ["C", 0.8333, 0.0, 0.3725], ["C", 0.6667, 0.1667, 0.3725], ["C", 0.8333, 0.5, 0.3725], ["C", 0.0, 0.8333, 0.3725], ["C", 0.0, 0.3333, 0.3725], ["H", 0.1667, 0.6667, 0.3487], ["H", 0.3333, 0.0, 0.3487], ["H", 0.1667, 0.1667, 0.3487], ["H", 0.3333, 0.5, 0.3487], ["H", 0.5, 0.8333, 0.3487], ["H", 0.5, 0.3333, 0.3487], ["H", 0.6667, 0.6667, 0.3487], ["H", 0.8333, 0.0, 0.3487], ["H", 0.6667, 0.1667, 0.3487], ["H", 0.8333, 0.5, 0.3487], ["H", 0.0, 0.8333, 0.3487], ["H", 0.0, 0.3333, 0.3487], ["Si", 0.9989, 0.5006, 0.0017], ["Si", 0.1686, 0.8335, 0.0006], ["Si", 0.9981, 0.9929, 0.9971], ["Si", 0.1634, 0.3347, 0.9992], ["Si", 0.3312, 0.6673, 0.0011], ["Si", 0.332, 0.1659, 0.9989], ["Si", 0.495, 0.4986, 0.001], ["Si", 0.6631, 0.8325, 0.9993], ["Si", 0.4979, 0.9993, 0.9991], ["Si", 0.665, 0.3319, 0.0007], ["Si", 0.83, 0.6666, 0.0006], ["Si", 0.8335, 0.1669, 0.9995], ["C", 0.166, 0.6668, 0.0148], ["C", 0.3329, 0.0009, 0.0137], ["C", 0.1636, 0.1656, 0.0117], ["C", 0.3302, 0.4998, 0.0143], ["C", 0.4978, 0.8339, 0.0139], ["C", 0.4977, 0.3329, 0.0139], ["C", 0.6631, 0.6658, 0.0141], ["C", 0.8334, 0.9984, 0.0125], ["C", 0.6648, 0.1647, 0.0138], ["C", 0.8315, 0.4996, 0.0143], ["C", 0.0001, 0.8311, 0.0138], ["C", 0.9988, 0.3335, 0.0142], ["Si", 0.1666, 0.6669, 0.0566], ["Si", 0.3334, 0.0003, 0.0559], ["Si", 0.1656, 0.1662, 0.0551], ["Si", 0.3326, 0.4998, 0.0563], ["Si", 0.4998, 0.8337, 0.056], ["Si", 0.4994, 0.333, 0.0561], ["Si", 0.6659, 0.6665, 0.0561], ["Si", 0.8337, 0.9995, 0.0552], ["Si", 0.666, 0.1658, 0.0559], ["Si", 0.8329, 0.4999, 0.0563], ["Si", 0.0001, 0.8331, 0.0559], ["Si", 0.9998, 0.333, 0.0562], ["C", 0.1667, 0.5, 0.0701], ["C", 0.3333, 0.8333, 0.0701], ["C", 0.1667, 1.0, 0.0701], ["C", 0.3333, 0.3333, 0.0701], ["C", 0.5, 0.6667, 0.0701], ["C", 0.5, 0.1667, 0.0701], ["C", 0.6667, 0.5, 0.0701], ["C", 0.8333, 0.8333, 0.0701], ["C", 0.6667, 1.0, 0.0701], ["C", 0.8333, 0.3333, 0.0701], ["C", 0.0, 0.6667, 0.0701], ["C", 0.0, 0.1667, 0.0701], ["Si", 0.1667, 0.5, 0.1123], ["Si", 0.3333, 0.8333, 0.1123], ["Si", 0.1667, 1.0, 0.1123], ["Si", 0.3333, 0.3333, 0.1123], ["Si", 0.5, 0.6667, 0.1123], ["Si", 0.5, 0.1667, 0.1123], ["Si", 0.6667, 0.5, 0.1123], ["Si", 0.8333, 0.8333, 0.1123], ["Si", 0.6667, 1.0, 0.1123], ["Si", 0.8333, 0.3333, 0.1123], ["Si", 0.0, 0.6667, 0.1123], ["Si", 0.0, 0.1667, 0.1123], ["C", 0.1667, 0.6667, 0.1264], ["C", 0.3333, 0.0, 0.1264], ["C", 0.1667, 0.1667, 0.1264], ["C", 0.3333, 0.5, 0.1264], ["C", 0.5, 0.8333, 0.1264], ["C", 0.5, 0.3333, 0.1264], ["C", 0.6667, 0.6667, 0.1264], ["C", 0.8333, 0.0, 0.1264], ["C", 0.6667, 0.1667, 0.1264], ["C", 0.8333, 0.5, 0.1264], ["C", 0.0, 0.8333, 0.1264], ["C", 0.0, 0.3333, 0.1264], ["Si", 0.1667, 0.6667, 0.1685], ["Si", 0.3333, 0.0, 0.1685], ["Si", 0.1667, 0.1667, 0.1685], ["Si", 0.3333, 0.5, 0.1685], ["Si", 0.5, 0.8333, 0.1685], ["Si", 0.5, 0.3333, 0.1685], ["Si", 0.6667, 0.6667, 0.1685], ["Si", 0.8333, 0.0, 0.1685], ["Si", 0.6667, 0.1667, 0.1685], ["Si", 0.8333, 0.5, 0.1685], ["Si", 0.0, 0.8333, 0.1685], ["Si", 0.0, 0.3333, 0.1685], ["C", 1.0, 0.5, 0.1824], ["C", 0.1667, 0.8333, 0.1824], ["C", 0.0, 0.0, 0.1824], ["C", 0.1667, 0.3333, 0.1824], ["C", 0.3333, 0.6667, 0.1824], ["C", 0.3333, 0.1667, 0.1824], ["C", 0.5, 0.5, 0.1824], ["C", 0.6667, 0.8333, 0.1824], ["C", 0.5, 1.0, 0.1824], ["C", 0.6667, 0.3333, 0.1824], ["C", 0.8333, 0.6667, 0.1824], ["C", 0.8333, 0.1667, 0.1824], ["Si", 1.0, 0.5, 0.2246], ["Si", 0.1667, 0.8333, 0.2246], ["Si", 0.0, 0.0, 0.2246], ["Si", 0.1667, 0.3333, 0.2246], ["Si", 0.3333, 0.6667, 0.2246], ["Si", 0.3333, 0.1667, 0.2246], ["Si", 0.5, 0.5, 0.2246], ["Si", 0.6667, 0.8333, 0.2246], ["Si", 0.5, 1.0, 0.2246], ["Si", 0.6667, 0.3333, 0.2246], ["Si", 0.8333, 0.6667, 0.2246], ["Si", 0.8333, 0.1667, 0.2246], ["C", 0.1667, 0.6667, 0.2387], ["C", 0.3333, 0.0, 0.2387], ["C", 0.1667, 0.1667, 0.2387], ["C", 0.3333, 0.5, 0.2387], ["C", 0.5, 0.8333, 0.2387], ["C", 0.5, 0.3333, 0.2387], ["C", 0.6667, 0.6667, 0.2387], ["C", 0.8333, 0.0, 0.2387], ["C", 0.6667, 0.1667, 0.2387], ["C", 0.8333, 0.5, 0.2387], ["C", 0.0, 0.8333, 0.2387], ["C", 0.0, 0.3333, 0.2387], ["H", 0.1667, 0.6667, 0.2626], ["H", 0.3333, 0.0, 0.2626], ["H", 0.1667, 0.1667, 0.2626], ["H", 0.3333, 0.5, 0.2626], ["H", 0.5, 0.8333, 0.2626], ["H", 0.5, 0.3333, 0.2626], ["H", 0.6667, 0.6667, 0.2626], ["H", 0.8333, 0.0, 0.2626], ["H", 0.6667, 0.1667, 0.2626], ["H", 0.8333, 0.5, 0.2626], ["H", 0.0, 0.8333, 0.2626], ["H", 0.0, 0.3333, 0.2626], ["O", 0.786, 0.9428, 0.8602], ["O", 0.0122, 0.3098, 0.6942], ["Al", 0.5051, 0.166, 0.6751], ["O", 0.0679, 0.7627, 0.7617], ["Al", 0.2409, 0.6602, 0.8863], ["Al", 0.1487, 0.1816, 0.9023], ["O", 0.3397, 0.8352, 0.9036], ["O", 0.6811, 0.6652, 0.6989], ["O", 0.5657, 0.0092, 0.8394], ["O", 0.9444, 0.1827, 0.7545], ["Al", 0.0388, 0.8915, 0.7423], ["Al", 0.4634, 0.7858, 0.7698], ["O", 0.6483, 0.1569, 0.6957], ["Al", 0.3192, 0.5054, 0.943], ["Mg", 0.3647, 0.2427, 0.7745], ["O", 0.8227, 0.8158, 0.9101], ["Al", 0.4211, 0.023, 0.824], ["Mg", 0.1765, 0.0101, 0.8643], ["O", 0.8689, 0.2354, 0.8428], ["Al", 0.8091, 0.9796, 0.8996], ["Mg", 0.2354, 0.5868, 0.8242], ["Mg", 0.2083, 0.6716, 0.7364], ["Mg", 0.8911, 0.4253, 0.844], ["O", 0.0101, 0.6989, 0.9213], ["O", 0.4764, 0.4927, 0.9636], ["Mg", 0.5068, 0.3304, 0.8466], ["O", 0.0461, 0.4989, 0.7588], ["O", 0.6608, 0.8346, 0.6479], ["O", 0.3546, 0.862, 0.7556], ["Al", 0.9464, 0.5778, 0.7727], ["Al", 0.3421, 0.3303, 0.6737], ["O", 0.0006, 0.9672, 0.9615], ["O", 0.7644, 0.5137, 0.7641], ["Mg", 0.9852, 0.3181, 0.9351], ["O", 0.6926, 0.6778, 0.8062], ["Mg", 0.0519, 0.24, 0.8381], ["O", 0.3342, 0.6746, 0.6486], ["Al", 0.2624, 0.9326, 0.7757], ["Mg", 0.1708, 0.0012, 0.6759], ["Mg", 0.1706, 0.5007, 0.6737], ["O", 0.3035, 0.3612, 0.9115], ["Al", 0.6852, 0.3448, 0.8981], ["O", 0.3875, 0.106, 0.8539], ["Al", 0.0591, 0.2194, 0.7213], ["O", 0.8192, 0.6637, 0.9642], ["O", 0.9987, 0.4936, 0.6491], ["O", 0.373, 0.6363, 0.7464], ["O", 0.1671, 0.3592, 0.9625], ["O", 0.005, 0.5144, 0.9647], ["O", 0.1872, 0.8304, 0.9635], ["O", 0.9723, 0.1468, 0.9092], ["O", 0.191, 0.0392, 0.7593], ["O", 0.8658, 0.0201, 0.6954], ["O", 0.018, 0.0196, 0.6474], ["Mg", 0.6726, 0.9999, 0.6726], ["Mg", 0.5084, 0.6104, 0.8273], ["Al", 0.1384, 0.6647, 0.9427], ["O", 0.5091, 0.4947, 0.6482], ["Mg", 0.3263, 0.0066, 0.937], ["O", 0.665, 0.3338, 0.9642], ["Mg", 0.508, 0.0144, 0.8839], ["O", 0.2038, 0.341, 0.7471], ["Al", 0.8118, 0.0018, 0.7652], ["O", 0.0055, 0.847, 0.7034], ["O", 0.6547, 0.9932, 0.9097], ["O", 0.1753, 0.3267, 0.6478], ["O", 0.6577, 0.3283, 0.6477], ["O", 0.4904, 0.8435, 0.6936], ["Al", 0.076, 0.3585, 0.7709], ["O", 0.4959, 0.0082, 0.6475], ["O", 0.8292, 0.3464, 0.9157], ["Mg", 0.8378, 0.5111, 0.9428], ["O", 0.3536, 0.0045, 0.6936], ["O", 0.1319, 0.3889, 0.8079], ["O", 0.0011, 0.8371, 0.8454], ["O", 0.1743, 0.836, 0.6494], ["Al", 0.3329, 0.8333, 0.6745], ["Mg", 0.8347, 0.3282, 0.6797], ["Mg", 0.9938, 0.661, 0.6762], ["O", 0.1794, 0.6789, 0.6946], ["Mg", 0.5148, 0.9891, 0.7237], ["O", 0.4712, 0.6375, 0.9182], ["O", 0.1523, 0.0121, 0.9096], ["O", 0.3495, 0.4827, 0.6944], ["Mg", 0.8418, 0.8533, 0.8263], ["O", 0.3439, 0.166, 0.9625], ["O", 0.7155, 0.4094, 0.8613], ["Al", 0.4104, 0.5171, 0.8879], ["O", 0.3407, 0.1785, 0.6489], ["O", 0.4824, 0.3922, 0.8072], ["O", 0.1168, 0.632, 0.8567], ["Mg", 0.4977, 0.3334, 0.9421], ["O", 0.6664, 0.4877, 0.916], ["O", 0.9575, 0.5773, 0.8117], ["Al", 0.9917, 0.8566, 0.9307], ["O", 0.5011, 0.4511, 0.7513], ["Al", 0.625, 0.521, 0.7842], ["Mg", 0.6663, 0.4814, 0.7243], ["Mg", 0.5136, 0.6804, 0.6758], ["O", 0.8385, 0.1812, 0.9637], ["O", 0.2425, 0.86, 0.8145], ["O", 0.4227, 0.7077, 0.8054], ["Mg", 0.6746, 0.1578, 0.9403], ["O", 0.4961, 0.9965, 0.9618], ["O", 0.3262, 0.582, 0.8634], ["O", 0.3209, 0.6626, 0.9635], ["O", 0.5433, 0.5266, 0.8642], ["Al", 0.3717, 0.4855, 0.7335], ["O", 0.5293, 0.1825, 0.9105], ["O", 0.4206, 0.0999, 0.7897], ["Mg", 0.6595, 0.6678, 0.9414], ["O", 0.8072, 0.4938, 0.6944], ["O", 0.8716, 0.8895, 0.7465], ["O", 0.5083, 0.3371, 0.6913], ["Al", 0.8315, 0.843, 0.7049], ["O", 0.6288, 0.9336, 0.7572], ["O", 0.8468, 0.165, 0.6478], ["O", 0.8314, 0.0112, 0.8046], ["O", 0.8243, 0.6461, 0.6476], ["O", 0.1624, 0.1851, 0.8626], ["O", 0.1715, 0.5439, 0.9178], ["Al", 0.748, 0.0522, 0.8359], ["Mg", 0.7455, 0.6251, 0.8823], ["Al", 0.0001, 0.1584, 0.668], ["O", 0.6456, 0.8187, 0.9633], ["Al", 0.0733, 0.7348, 0.8319], ["O", 0.1644, 0.1796, 0.6945], ["Mg", 0.503, 0.8333, 0.9368], ["Al", 0.6744, 0.4972, 0.6683]]}, "definitions": "The barrier for holes is the channel's valence edge less the insulator's, and that for electrons is the insulator's conduction edge less the channel's. By our own rule, the glass's valence edge passes over one filled level for every 20 anions, which in oxides usually puts it 0.2 to 0.7 eV under the highest, and with nitrogen can put it further. Its conduction edge passes over up to as many empty levels that are spread over fewer than ten atoms.", "run_times": ["r²SCAN and HSE06 on the channel's crystal (8 atoms): 8 s on 16 vCPUs (Intel Xeon).", "melt, quench and vibrations of the glass with PET-MAD, 6 runs (126 atoms): 1,269 to 2,663 s each on 4 vCPUs (AMD EPYC, Intel Xeon).", "r²SCAN relaxation of the glass in the DFT code, 6 runs (126 atoms): 90 to 244 s each on 16 vCPUs (AMD EPYC, Intel Xeon).", "levels of the glass in the DFT code, once with HSE06 and twice with dielectric-dependent PBE0, 6 runs (126 atoms): 185 to 324 s each on 16 vCPUs (AMD EPYC).", "melt and quench of the insulator on the channel with PET-MAD, 10 runs (297 atoms): 968 to 2,097 s each on 16 vCPUs (AMD EPYC, Intel Xeon).", "r²SCAN relaxation of the stack in the DFT code, 10 runs (393 atoms): 152 to 564 s each on 16 vCPUs (AMD EPYC, Intel Xeon)."]}